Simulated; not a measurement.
{"formula": "La2PdAu3", "space_group": "Pmm2", "property": "electric field gradients and quadrupole couplings", "method": {"name": "r²SCAN", "program": "our DFT code", "known_error": "These runs use's own PAW data, which differ from the ground state's."}, "notes": ["The gradients are for atoms at rest. Vzz is the tensor's principal value of largest size. A coupling is the size of eQVzz/h, for the isotope's tabulated quadrupole moment Q (Stone, IAEA, INDC(NDS)-0833, 2021). A site's number counts its element's sites in the structure's order.", "Spin–orbit coupling is left out, which can move the gradients at and beside Au. In our tests it moved some heavy elements' by next to nothing, and Bi's in Bi₂Se₃ by over half."], "caution": "Some of these results are doubtful; see the notes after them.", "structure": {"cell": {"a": 3.771, "b": 4.438, "c": 8.616}, "sites": [["La", "1a", 0, 0, 0], ["La", "1b", 0, 0.5, 0.4814], ["Pd", "1c", 0.5, 0, 0.3394], ["Au", "1c", 0.5, 0, 0.6509], ["Au", "1d", 0.5, 0.5, 0.1579], ["Au", "1d", 0.5, 0.5, 0.8367]], "relaxed_in": "r²SCAN", "starting_structure": "a calculated one from the Alexandria database"}, "values": {"sites": {"La1": {"Vzz_1e21_V_per_m2": -3.31, "asymmetry": 0.49, "isotope": "139La", "quadrupole_coupling_size_MHz": 16.5, "highest_NQR_line_MHz": 3.44}, "La2": {"Vzz_1e21_V_per_m2": -3.98, "asymmetry": 0.09, "isotope": "139La", "quadrupole_coupling_size_MHz": 19.8, "highest_NQR_line_MHz": 4.25}, "Pd": {"Vzz_1e21_V_per_m2": 10.8, "asymmetry": 0.97, "isotope": "105Pd", "quadrupole_coupling_size_MHz": 173, "highest_NQR_line_MHz": 46.0}, "Au1": {"Vzz_1e21_V_per_m2": 31.4, "asymmetry": 0.75, "Vzz_axis": "along a", "isotope": "197Au", "quadrupole_coupling_size_MHz": 416, "highest_NQR_line_MHz": 226}, "Au2": {"Vzz_1e21_V_per_m2": 33.3, "asymmetry": 0.6, "Vzz_axis": "along a", "isotope": "197Au", "quadrupole_coupling_size_MHz": 440, "highest_NQR_line_MHz": 233}, "Au3": {"Vzz_1e21_V_per_m2": 30.0, "asymmetry": 0.72, "Vzz_axis": "along a", "isotope": "197Au", "quadrupole_coupling_size_MHz": 396, "highest_NQR_line_MHz": 215}}}, "ground_state": {"method": "r²SCAN", "program": "our DFT code", "energy_above_hull_meV_per_atom": 22, "magnetic_order": "none"}, "notes_on_the_results": {"notes": ["By Löwdin's projections in our DFT code, Au1's d orbitals hold 9.67 electrons, and dxy + dx²−y² − (dxz + dyz)/2 − dz² is −0.03, with z along the axis of Vzz; Au2's d orbitals hold 9.64 electrons, and dxy + dx²−y² − (dxz + dyz)/2 − dz² is −0.01, with z along the axis of Vzz; Au3's d orbitals hold 9.66 electrons, and dxy + dx²−y² − (dxz + dyz)/2 − dz² is −0.02, with z along the axis of Vzz. These counts move charge from anions to cations, so they compare only between sites with like neighbours, and to about 0.03 electron. A positive imbalance makes Vzz more positive, but uneven p orbitals, which aren't counted, often outweigh it.", "The gradient at Pd is what is left of large parts that cancel. In our repeats of gradients over 0.3 × 10²¹ V/m² that passed our other checks, our DFT code's and VASP's sizes differed by over a quarter at 3 of 36 sites of Pd.", "The gradient at Au1, Au2 and Au3 is less sure than the known error says. Those of linear gold(I) were 11 to 38% too small, and those of square-planar gold(III) up to 1.9 mm/s off, most of all where the measured one is near zero.", "At La1, La2 and Pd, a coarser mesh of k-points may change the gradient by up to a quarter, or by 0.04 × 10²¹ V/m² where it is small.", "Where the asymmetry is near 1, Vzz's sign and axis say little."]}, "run_times": {"this_property": ["Our DFT code, r²SCAN single point with electric field gradients (6 atoms, 2,688 k-points): 3.0 min on 4 vCPUs (Intel Xeon).", "Our DFT code, r²SCAN single point with electric field gradients on a coarser k-mesh as a check (6 atoms, 1,320 k-points): 1.8 min on 4 vCPUs (Intel Xeon).", "Our DFT code, r²SCAN single point (6 atoms, 630 k-points): 45 s on 4 vCPUs (AMD EPYC).", "Together these used 22 vCPU-minutes."]}}